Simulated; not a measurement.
{"what": "the N 1s, Hf 4f and Ga 2p XPS lines at a defect", "defect": "a dangling bond on N, backed by three Ga", "place": "1.2 Å into the GaN from interface 2, the N face, (000-1), of GaN under HfO₂", "stack": "HfO₂ on GaN(0001)", "series": ["XPS lines: the dangling bonds of one stack, in a stack of HfO₂ on GaN(0001)"], "model": "The clean cell has 263 atoms and is 11.5 × 11.5 Å in the plane. It repeats 13 Å of GaN and 10 Å of amorphous HfO₂, with no vacuum. The cell is a periodic stack of 13 Å of GaN(0001), at its own r²SCAN lattice in the plane, and 10 Å of amorphous HfO₂, of about 9.7 g/cm³. The channel's two faces have 14 Ga–O, 12 N–Hf, 3 N–H and 1 Ga–H bonds. The film has just enough oxygen to close every shell. The learned potentials NEP89 and PET-MAD melted the film and cooled it over about 110 ps, with restraints that kept the faces' chosen bonds, the layers and a small dipole, and kept it from crystallising. It was chosen from several such quenches for a clean gap and a weak field in the channel, in r²SCAN. r²SCAN made and undid 12 defects in it, to let it settle, and relaxed its atoms and its period. A real interface has many local structures, and this is only one model.", "method": "XPS binding energies by ΔSCF in VASP 6.6.1, with plane waves to 420 eV and PAW potentials, in the screened hybrid HSE06, the meta-GGA r²SCAN and the GGA PBEsol, each self-consistent. A binding energy is the total energy with one core electron taken from one atom, less the ground state's, with the atoms held. The valence electrons relax about the hole. The hole is spherical and has no spin, and the other core electrons are frozen, so there are no multiplets, spin–orbit splittings, satellites or widths. The structures were relaxed beforehand in our DFT code's HSE06. The runs have the one k-point (¼, ¼, ¼). The electron leaves the cell, and the hole's periodic images are removed by this study's own solution of Komsa and Pasquarello's model, with the layers' calculated optical permittivities. That leaves a lone hole at its nearest interface, with the thick layer on each side going on for ever, and with any layer of under 8.5 Å between them as it is. No layer has free carriers. The defect has the lowest form that a search found near its site, from starts that were built by rule or proposed by learned potentials. It's named as it was built, and its bonds show what it became. Only a few of the added and near atoms have a hole. Most near ones were picked for a bond to an added atom or for the largest change of their potential in our DFT code, so they aren't typical. Each charge has the spin that a search for lower electronic states found in our DFT code, and keeps it with the hole. Of the charges that stayed at the defect, those given are up to three that HSE06 has lowest as the Fermi level crosses the gap of GaN, with the one at its top, and the neutral one of a bare O vacancy. None under −4 was tried, and those over +4 only for some impurities and added protons. The defect's own images are removed by that model too, with static permittivities, and its cell is lined up with the clean stack at the far atoms. The PAW files are Ga_d, H, Hf_sv_GW, N and O. VASP's warning from BRMIX comes once, as a charged cell's run starts from neutral atoms' densities, and is harmless there. Where mixing didn't settle, a run went on by direct minimisation, and any error from FEXCP is that first try's.", "known_errors": "Against measurements, this study's HSE06 values (r²SCAN's at metals) were off on average by 0.32 eV (28.4%) in 55 shifts of atoms at interfaces or defects (with the right sign in 50 of the 51 of 0.3 eV or more), 0.33 eV (12.1%) in 16 shifts between layers (with the right sign in 16 of the 16 of 0.3 eV or more) and 0.42 eV (42% of a typical shift of 1 eV) in 38 lines counted from another element's or from a metal's Fermi level. Our marks are 25% with nine right signs in ten for each of the first two groups, and 0.5 eV for the third. By those, the first misses. Without GeO₂'s values, whose miss led us to change Ge's PAW file, the first group was 0.29 eV (26.6%) off, and the first misses. 49 more measured values have no calculated one. A measured peak's assignment to a bonding is itself often inferred, and some were measured on another shell, as Ga's and Ge's 3d. Of the shifts in the first two groups, Ga's 6 were 0.39 eV (55%) off, too small. As a test of the frozen core, HSE06's shifts between gas molecules were set against all-electron ΔSCF in PySCF: N 1s was, on average over 5 shifts, 0.07 eV (2%) off; Hf 4f was, on average over 3 shifts, 0.29 eV (21%) too large; Ga 2p was, on average over 2 shifts, 0.08 eV (5%) too large. In r²SCAN, a cell of twice the area moved six shifts in three clean stacks by up to 0.04 eV (4% of a shift of 1 eV), and a 4 × 4 mesh of k-points by up to 0.01. A shift between two layers includes this model's interface dipole. Its error can only be judged from the band offsets, which have the functional's own error too. In our DFT code's HSE06 its barrier for holes from GaN into amorphous HfO₂, at its (0001) face, is 0.45 eV (75%) over the median of 5 laboratories' measurements, which span 1.1 eV. In our DFT code's HSE06 its barrier for holes from GaN into amorphous HfO₂, at its (000-1) face, is 0.71 eV (51%) under one laboratory's measurement. Over this study's defects the size checks average 0.02, 0.03 and 0.07 eV at charges 0, ±1 and ±2 (about 9, 3 and 6% of the initial-state changes), though far-reaching forms have none. At ±3 and ±4, where few have one, the correction for the defect's images averages 0.4 eV (25%). No higher charge has one, so those are the least sure. ", "notes": ["An unpaired electron splits the lines of the atoms that it lies on, and the values are of the mean.", "No value is given where it wasn't run, as r²SCAN's hole had drawn electrons into an empty level. That is so in HSE06 for N11 in charge 0.", "No value is given where the hole pulls an empty level under the filled ones, and draws electrons into it, which sudden photoemission need not do. That is so in r²SCAN and PBEsol for N11 in charge 0 and Ga25 in charge 0."], "conventions": "A shift is positive where the binding energy is higher, and counts from a layer's mean line in the clean stack: N 1s and Ga 2p from that of the GaN and Hf 4f from that of the amorphous HfO₂. A mean line is that of the layer's regular inner atoms, with their mean initial state and the mean screening of up to three of them. A shift's initial-state part is that of the core's Kohn–Sham level in the ground state, and its final-state part is the rest, which comes from how the hole is screened. Each binding energy is calculated as a difference from the same line in a gas, and put on an absolute scale by the measured N 1s at 405.56 eV in NH₃ (as given in Huang, J. Chem. Theory Comput., 20, 7990, 2024). A shift uses no measured value. The valence edge of GaN is its bulk's, at the layer's middle in the clean stack, in each functional's own bands, and a crystal's includes spin–orbit coupling. Its distance from this cell's last filled level is our DFT code's, with r²SCAN's for PBEsol. A measurement from the Fermi level is higher by that level's height over the edge. An IAO charge is an atom's charge in our DFT code's intrinsic atomic orbitals, in HSE06, without the hole. Atoms keep their numbers in the clean stack. A depth counts from the plane that divides two layers, which an interface's own atoms can lie on either side of. Interface 1 is the Ga face, (0001), of GaN under HfO₂. Interface 2 is the N face, (000-1), of GaN under HfO₂. Added atoms follow the last. A change is an atom's binding energy with the defect, less its own in the clean stack. Places in Å count from the defect's centre, with z across the layers. A size check is what a cell of twice the area, relaxed again, would add to a line's initial-state part, going by the potential at that atom in our DFT code's HSE06. The values don't include it.", "mean_lines_of_the_clean_stack": [{"line": "Ga 2p", "layer": "GaN", "inner_atoms": 45, "of_which_a_hole_counts_in_the_mean": 1, "shift_eV": "the zero", "Ga 2p binding energy from the valence edge of GaN, less that of gaseous GaCl₃ from the vacuum, eV": {"HSE06": -11.13, "r²SCAN": -10.54, "PBEsol": -10.23}, "standard_deviation_of_their_initial_state_shifts_in_PBEsol_eV": 0.06, "slope_of_the_layer's_initial_state_shifts_along_z_in_PBEsol_eV_per_nm": 0.14, "part of the line that is screening by the other layers, in the continuum model, eV": 0.01}, {"line": "N 1s", "layer": "GaN", "inner_atoms": 45, "of_which_a_hole_counts_in_the_mean": 1, "shift_eV": "the zero", "N 1s binding energy from the valence edge of GaN, eV": {"HSE06": 395.26, "r²SCAN": 395.72, "PBEsol": 396.18}, "standard_deviation_of_their_initial_state_shifts_in_PBEsol_eV": 0.05, "slope_of_the_layer's_initial_state_shifts_along_z_in_PBEsol_eV_per_nm": 0.14, "part of the line that is screening by the other layers, in the continuum model, eV": 0.01}, {"line": "Hf 4f", "layer": "amorphous HfO₂", "inner_atoms": 14, "of_which_a_hole_counts_in_the_mean": 3, "shift_eV": "the zero", "Hf 4f binding energy from the valence edge of GaN, less that of gaseous HfF₄ from the vacuum, eV": {"HSE06": -10.71, "r²SCAN": -10.08, "PBEsol": -9.87}, "standard_deviation_of_their_initial_state_shifts_in_PBEsol_eV": 0.31, "slope_of_the_layer's_initial_state_shifts_along_z_in_PBEsol_eV_per_nm": -0.26, "part of the line that is screening by the other layers, in the continuum model, eV": -0.02}], "the_same_atoms_in_the_clean_stack": [{"atom": "N11", "place": "1.1 Å into the GaN from interface 2", "bonds_angstrom": {"H167": 1.022, "Ga26": 1.961, "Ga29": 1.965, "Ga25": 1.972}, "iao_charge": -0.84, "N 1s shift, eV": {"HSE06": 0.77, "r²SCAN": 0.79, "PBEsol": 0.67}, "parts_of_PBEsol's_shift_eV": {"initial_state": 0.31, "final_state": 0.36}}, {"atom": "Hf230", "place": "0.9 Å into the amorphous HfO₂ from interface 2", "bonds_angstrom": {"O249": 2.03, "O205": 2.041, "O225": 2.066, "O169": 2.165, "N13": 2.377, "N10": 2.382}, "iao_charge": 1.57, "Hf 4f shift, eV": {"HSE06": 0.19, "r²SCAN": 0.17, "PBEsol": 0.17}, "parts_of_PBEsol's_shift_eV": {"initial_state": 0.34, "final_state": -0.17}}, {"atom": "Ga25", "place": "1.6 Å into the GaN from interface 2", "bonds_angstrom": {"N7": 1.945, "N10": 1.964, "N11": 1.972, "N40": 1.974}, "iao_charge": 0.8, "Ga 2p shift, eV": {"HSE06": 0.06, "r²SCAN": 0.05, "PBEsol": 0.04}, "parts_of_PBEsol's_shift_eV": {"initial_state": 0.04, "final_state": 0.0}}], "with_the_defect": [{"charge": "0", "net_spin_moment_mu_B": 1, "hirshfeld_spins_in_dft's_HSE06": {"N11": 0.73}, "Fermi levels at which our DFT code's HSE06 has it lowest of the charges that stayed at the defect, in eV over the valence edge of GaN where that layer comes nearest, in a gap of 3.21 eV": [0.0, 0.71], "place": "1.2 Å into the GaN from interface 2", "atoms_with_a_hole": [{"atom": "N11", "which": "0.0 Å from the defect's centre", "place": "1.2 Å into the GaN from interface 2", "bonds_angstrom": {"Ga26": 1.936, "Ga25": 1.953, "Ga29": 1.954}, "bond_angles_degrees": [114, 117, 117], "iao_charge": -0.6, "size_check_eV": 0.0}, {"atom": "Hf230", "which": "3.1 Å from the defect's centre", "place": "0.9 Å into the amorphous HfO₂ from interface 2", "bonds_angstrom": {"O205": 2.037, "O249": 2.044, "O225": 2.054, "O169": 2.147, "N13": 2.373, "N10": 2.408}, "iao_charge": 1.58, "Hf 4f shift, eV": {"HSE06": 0.17, "r²SCAN": 0.13, "PBEsol": 0.08}, "parts_of_PBEsol's_shift_eV": {"initial_state": 0.28, "final_state": -0.2}, "change_eV": {"HSE06": -0.01, "r²SCAN": -0.03, "PBEsol": -0.09}, "parts_of_PBEsol's_change_eV": {"initial_state": -0.06, "final_state": -0.03}, "size_check_eV": 0.0}, {"atom": "Ga25", "which": "2.0 Å from the defect's centre", "place": "1.6 Å into the GaN from interface 2", "bonds_angstrom": {"N7": 1.938, "N11": 1.953, "N10": 1.953, "N40": 1.979}, "iao_charge": 0.78, "Ga 2p shift, eV": {"HSE06": -0.03}, "change_eV": {"HSE06": -0.09}, "size_check_eV": 0.01}], "near_atoms_angstrom": {"N11": [0.0, 0.0, 0.0], "Ga26": [-1.39, 1.26, 0.48], "Ga25": [-0.48, -1.86, 0.36], "Ga29": [1.85, 0.52, 0.38], "N44": [1.76, 0.5, 2.34], "N40": [-0.44, -1.8, 2.34], "Ga56": [0.0, -0.01, 2.98], "N41": [-1.35, 1.26, 2.4], "Hf230": [1.61, -1.53, -2.12], "N13": [2.97, -0.88, -0.28], "N10": [0.93, -3.01, -0.35], "N7": [-2.24, -2.24, -0.35], "O251": [-1.51, 1.01, -2.63], "N14": [2.24, 2.28, -0.34], "N12": [-1.02, 3.04, -0.23], "N8": [-3.12, 0.78, -0.33], "O225": [1.7, 0.43, -2.72]}, "PBEsol's initial-state changes of the near atoms' lines, with no hole, eV": {"N11 1s": 0.2, "Ga26 2p": -0.13, "Ga25 2p": -0.1, "Ga29 2p": -0.04, "N44 1s": 0.11, "N40 1s": 0.09, "Ga56 2p": 0.01, "N41 1s": 0.0, "Hf230 4f": -0.06, "N13 1s": -0.02, "N10 1s": -0.03, "N7 1s": -0.02, "O251 1s": -0.09, "N14 1s": -0.03, "N12 1s": -0.05, "N8 1s": -0.02, "O225 1s": -0.06}}, {"charge": "−1", "net_spin_moment_mu_B": 0, "Fermi levels at which our DFT code's HSE06 has it lowest of the charges that stayed at the defect, in eV over the valence edge of GaN where that layer comes nearest, in a gap of 3.21 eV": [0.72, 3.21], "place": "0.9 Å into the GaN from interface 2", "new_bonds_angstrom": {"N11–Hf230": 2.61}, "atoms_with_a_hole": [{"atom": "N11", "which": "0.0 Å from the defect's centre", "place": "0.9 Å into the GaN from interface 2", "bonds_angstrom": {"Ga25": 1.903, "Ga29": 1.912, "Ga26": 1.92, "Hf230": 2.614}, "iao_charge": -0.92, "N 1s shift, eV": {"HSE06": -1.09, "r²SCAN": -1.06, "PBEsol": -1.0}, "parts_of_PBEsol's_shift_eV": {"initial_state": -0.9, "final_state": -0.1}, "change_eV": {"HSE06": -1.86, "r²SCAN": -1.85, "PBEsol": -1.68}, "parts_of_PBEsol's_change_eV": {"initial_state": -1.2, "final_state": -0.48}, "size_check_eV": -0.02}, {"atom": "Hf230", "which": "2.6 Å from the defect's centre", "place": "0.8 Å into the amorphous HfO₂ from interface 2", "bonds_angstrom": {"O225": 2.071, "O205": 2.081, "O249": 2.106, "O169": 2.124, "N13": 2.415, "N10": 2.422, "N11": 2.614}, "iao_charge": 1.59, "Hf 4f shift, eV": {"HSE06": -0.01, "r²SCAN": -0.01, "PBEsol": 0.02}, "parts_of_PBEsol's_shift_eV": {"initial_state": 0.21, "final_state": -0.19}, "change_eV": {"HSE06": -0.2, "r²SCAN": -0.18, "PBEsol": -0.16}, "parts_of_PBEsol's_change_eV": {"initial_state": -0.14, "final_state": -0.02}, "size_check_eV": -0.01}, {"atom": "Ga25", "which": "1.9 Å from the defect's centre", "place": "1.6 Å into the GaN from interface 2", "bonds_angstrom": {"N11": 1.903, "N7": 1.968, "N10": 1.969, "N40": 1.984}, "iao_charge": 0.77, "Ga 2p shift, eV": {"HSE06": -0.68, "r²SCAN": -0.66, "PBEsol": -0.63}, "parts_of_PBEsol's_shift_eV": {"initial_state": -0.57, "final_state": -0.06}, "change_eV": {"HSE06": -0.74, "r²SCAN": -0.71, "PBEsol": -0.67}, "parts_of_PBEsol's_change_eV": {"initial_state": -0.61, "final_state": -0.06}, "size_check_eV": 0.0}], "near_atoms_angstrom": {"N11": [0.0, 0.0, 0.0], "Ga25": [-0.52, -1.71, 0.65], "Ga29": [1.7, 0.58, 0.65], "Ga26": [-1.33, 1.24, 0.63], "Hf230": [1.39, -1.31, -1.78], "N13": [2.91, -0.77, 0.01], "N10": [0.84, -2.93, -0.07], "O169": [-0.57, -1.96, -2.27], "O225": [1.64, 0.61, -2.52], "O251": [-1.62, 1.15, -2.42], "N7": [-2.3, -2.17, -0.06], "N44": [1.7, 0.59, 2.63], "N40": [-0.51, -1.72, 2.64], "N14": [2.18, 2.37, -0.06], "N41": [-1.4, 1.32, 2.6], "Ga56": [-0.06, 0.07, 3.24], "N8": [-3.17, 0.84, -0.1]}, "PBEsol's initial-state changes of the near atoms' lines, with no hole, eV": {"N11 1s": -1.2, "Ga25 2p": -0.61, "Ga29 2p": -0.51, "Ga26 2p": -0.42, "Hf230 4f": -0.14, "N13 1s": -0.33, "N10 1s": -0.33, "O169 1s": -0.23, "O225 1s": -0.24, "O251 1s": -0.26, "N7 1s": -0.24, "N44 1s": -0.3, "N40 1s": -0.34, "N14 1s": -0.23, "N41 1s": -0.25, "Ga56 2p": -0.27, "N8 1s": -0.12}}], "agreement_of_the_functionals_on_the_changes": {"margin": 0.1, "all methods": {"on_each_atom's_sign": {"agree": 3, "disagree": 0, "too_close_to_tell": 1}, "on_each_pair's_order": {"agree": 5, "disagree": 0, "too_close_to_tell": 1}}, "r²SCAN against HSE06": {"on_each_atom's_sign": {"agree": 3, "disagree": 0, "too_close_to_tell": 1}, "on_each_pair's_order": {"agree": 6, "disagree": 0}, "mean_difference": 0.01, "mean_absolute_difference_as_percent_of_the_mean_size": 2.8, "mean_absolute_difference_in_changes_between_atoms_as_percent_of_their_mean_size": 2.6}, "PBEsol against HSE06": {"on_each_atom's_sign": {"agree": 3, "disagree": 0, "too_close_to_tell": 1}, "on_each_pair's_order": {"agree": 5, "disagree": 0, "too_close_to_tell": 1}, "mean_difference": 0.0525, "mean_absolute_difference_as_percent_of_the_mean_size": 13.2, "mean_absolute_difference_in_changes_between_atoms_as_percent_of_their_mean_size": 13.3}}, "median minutes for one hole on 32 CPUs, with each functional starting from the last one's orbitals": {"PBEsol": 10.1, "r²SCAN": 8.3, "HSE06": 69.5}, "run_times": ["single points of the ground state in VASP, in PBEsol, then r²SCAN, then HSE06, 3 runs (262 to 263 atoms): 4,894 to 11,856 s each on 32 vCPUs (AMD EPYC, Intel Xeon).", "single points with a core hole in VASP, in PBEsol, then r²SCAN, then HSE06, 13 runs (262 to 263 atoms): 3,706 to 11,157 s each on 32 vCPUs (AMD EPYC, Intel Xeon).", "single points with a core hole in VASP, in PBEsol, then r²SCAN (262 atoms): 3,435 s on 32 vCPUs (AMD EPYC)."]}